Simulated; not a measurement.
{"formula": "Mg2MnO4", "space_group": "P4_122", "property": "infrared spectrum", "method": {"name": "r²SCAN+U (U = 1.7 eV on Mn), from the harmonic vibrations at Γ and the Born charges, with those charges from Berry phases, and with the electronic permittivity in HSE06", "program": "dft", "known_error": "In our tests of r²SCAN on 200 measured infrared and Raman lines of 41 crystals, half of the frequencies were within 1.6% and nine in ten within 7%, soft ones worst, but no intensity was compared with a measurement; none of those tests was on a magnet."}, "notes": ["In our tests HSE06's electronic permittivity was 5% below the measured one in MnO, and 7 to 25% below PBEsol+U's in four oxides.", "By symmetry, the optical modes are 9A1 + 10B1 + 11B2, seen in Raman spectra alone; 11A2, seen in infrared spectra alone; and 20E, seen in both Raman and infrared spectra.", "Only a few kinds of bond are examined in naming a mode's motion, so it may also stretch others.", "The lines are at their harmonic, transverse frequencies. Stability away from Γ wasn't calculated. Intensities are areas, averaged over directions and for a mole of the formula as it's written. A relative one has the largest as 100, and is null where symmetry forbids the line. Brackets give the direction of the field that is absorbed. Only the main shares of the kinetic energy are given.", "The remaining notes are on the crystal's structure and ground state.", "In our tests on oxides, the gap in r²SCAN with a U missed measured ones by 0.5 eV on average, and was about as often too wide as too narrow.", "r²SCAN+U can choose the wrong magnetic order, or give one to a crystal that really has none."], "caution": "Some of these results are doubtful; see the notes after them.", "structure": {"cell": {"a": 5.904, "c": 8.231}, "sites": [["Mg", "4a", 0, 0.2527, 0], ["Mg", "4c", 0.2496, 0.2496, 0.375], ["Mn", "4b", 0.5, 0.2506, 0], ["O", "8d", 0.0334, 0.2684, 0.7495], ["O", "8d", 0.2657, 0.4827, 0.9817]], "relaxed_in": "r²SCAN+U (U = 1.7 eV on Mn)", "starting_structure": "a guess, made by putting other elements into another crystal's structure, and relaxing or resizing it with learned potentials"}, "values": {"infrared_active_lines": 31, "strongest_line_cm-1": 470, "its_intensity_km_per_mol": 769, "total_intensity_km_per_mol": 4882, "highest_polar_longitudinal_frequency_cm-1": 764, "lines": [{"frequency_cm-1": 162, "symmetry": "B2", "relative_intensity": null, "raman_active": true, "kinetic_energy": "Mn 38%, O 37%, Mg 25%"}, {"frequency_cm-1": 165, "symmetry": "A2 (∥ c)", "relative_intensity": 0, "raman_active": false, "kinetic_energy": "Mn 39%, O 36%, Mg 25%"}, {"frequency_cm-1": 179, "symmetry": "B1", "relative_intensity": null, "raman_active": true, "kinetic_energy": "Mg 36%, Mn 32%, O 32%"}, {"frequency_cm-1": 185, "symmetry": "A1", "relative_intensity": null, "raman_active": true, "kinetic_energy": "Mg 42%, O 30%, Mn 29%"}, {"frequency_cm-1": 212, "symmetry": "E (⊥ c)", "relative_intensity": 0, "raman_active": true, "kinetic_energy": "Mn 45%, Mg 31%, O 23%"}, {"frequency_cm-1": 223, "symmetry": "B1", "relative_intensity": null, "raman_active": true, "kinetic_energy": "Mg 53%, Mn 27%, O 20%"}, {"frequency_cm-1": 255, "symmetry": "A2 (∥ c)", "relative_intensity": 2, "raman_active": false, "kinetic_energy": "Mg 57%, O 27%, Mn 16%"}, {"frequency_cm-1": 256, "symmetry": "B2", "relative_intensity": null, "raman_active": true, "kinetic_energy": "Mg 66%, O 30%"}, {"frequency_cm-1": 263, "symmetry": "E (⊥ c)", "relative_intensity": 5, "raman_active": true, "kinetic_energy": "Mg 49%, O 38%"}, {"frequency_cm-1": 264, "symmetry": "E (⊥ c)", "relative_intensity": 1, "raman_active": true, "kinetic_energy": "Mg 36%, Mn 35%, O 29%"}, {"frequency_cm-1": 266, "symmetry": "A2 (∥ c)", "relative_intensity": 7, "raman_active": false, "kinetic_energy": "Mg 60%, O 36%"}, {"frequency_cm-1": 273, "symmetry": "B1", "relative_intensity": null, "raman_active": true, "kinetic_energy": "Mg 66%, O 33%"}, {"frequency_cm-1": 274, "symmetry": "E (⊥ c)", "relative_intensity": 3, "raman_active": true, "kinetic_energy": "Mg 58%, O 28%"}, {"frequency_cm-1": 290, "symmetry": "A2 (∥ c)", "relative_intensity": 0, "raman_active": false, "kinetic_energy": "O 46%, Mg 38%, Mn 16%"}, {"frequency_cm-1": 296, "symmetry": "E (⊥ c)", "relative_intensity": 0, "raman_active": true, "kinetic_energy": "Mg 65%, O 28%"}, {"frequency_cm-1": 299, "symmetry": "E (⊥ c)", "relative_intensity": 0, "raman_active": true, "kinetic_energy": "Mg 66%, O 20%"}, {"frequency_cm-1": 300, "symmetry": "B2", "relative_intensity": null, "raman_active": true, "kinetic_energy": "O 39%, Mg 37%, Mn 25%"}, {"frequency_cm-1": 335, "symmetry": "A1", "relative_intensity": null, "raman_active": true, "kinetic_energy": "Mg 62%, Mn 36%"}, {"frequency_cm-1": 337, "symmetry": "B2", "relative_intensity": null, "raman_active": true, "kinetic_energy": "Mn 50%, Mg 42%"}, {"frequency_cm-1": 357, "symmetry": "A2 (∥ c)", "relative_intensity": 18, "raman_active": false, "kinetic_energy": "Mg 52%, O 45%", "motion": "stretches Mg–O"}, {"frequency_cm-1": 359, "symmetry": "E (⊥ c)", "relative_intensity": 0, "raman_active": true, "kinetic_energy": "O 71%, Mg 24%"}, {"frequency_cm-1": 363, "symmetry": "A1", "relative_intensity": null, "raman_active": true, "kinetic_energy": "O 89%"}, {"frequency_cm-1": 383, "symmetry": "B1", "relative_intensity": null, "raman_active": true, "kinetic_energy": "Mg 64%, O 32%"}, {"frequency_cm-1": 395, "symmetry": "A1", "relative_intensity": null, "raman_active": true, "kinetic_energy": "Mg 57%, O 32%"}, {"frequency_cm-1": 398, "symmetry": "B2", "relative_intensity": null, "raman_active": true, "kinetic_energy": "O 79%, Mg 18%"}, {"frequency_cm-1": 402, "symmetry": "E (⊥ c)", "relative_intensity": 0, "raman_active": true, "kinetic_energy": "Mg 44%, O 35%, Mn 21%"}, {"frequency_cm-1": 410, "symmetry": "B2", "relative_intensity": null, "raman_active": true, "kinetic_energy": "O 55%, Mg 23%, Mn 22%", "motion": "stretches Mg–O"}, {"frequency_cm-1": 413, "symmetry": "E (⊥ c)", "relative_intensity": 7, "raman_active": true, "kinetic_energy": "O 76%, Mg 23%", "motion": "stretches Mg–O"}, {"frequency_cm-1": 416, "symmetry": "A2 (∥ c)", "relative_intensity": 1, "raman_active": false, "kinetic_energy": "Mg 57%, O 36%", "motion": "stretches Mg–O"}, {"frequency_cm-1": 421, "symmetry": "B1", "relative_intensity": null, "raman_active": true, "kinetic_energy": "O 73%, Mg 27%", "motion": "stretches Mg–O"}, {"frequency_cm-1": 425, "symmetry": "E (⊥ c)", "relative_intensity": 98, "raman_active": true, "kinetic_energy": "Mg 53%, O 43%", "motion": "stretches Mg–O"}, {"frequency_cm-1": 443, "symmetry": "A2 (∥ c)", "relative_intensity": 91, "raman_active": false, "kinetic_energy": "O 54%, Mg 31%, Mn 15%", "motion": "stretches Mg–O"}, {"frequency_cm-1": 447, "symmetry": "E (⊥ c)", "relative_intensity": 14, "raman_active": true, "kinetic_energy": "O 50%, Mg 34%, Mn 15%", "motion": "stretches Mg–O"}, {"frequency_cm-1": 461, "symmetry": "B1", "relative_intensity": null, "raman_active": true, "kinetic_energy": "O 75%", "motion": "stretches Mn–O and Mg–O"}, {"frequency_cm-1": 470, "symmetry": "E (⊥ c)", "relative_intensity": 100, "raman_active": true, "kinetic_energy": "O 84%", "motion": "stretches Mn–O and Mg–O"}, {"frequency_cm-1": 470, "symmetry": "A1", "relative_intensity": null, "raman_active": true, "kinetic_energy": "O 84%", "motion": "stretches Mn–O and Mg–O"}, {"frequency_cm-1": 471, "symmetry": "A2 (∥ c)", "relative_intensity": 42, "raman_active": false, "kinetic_energy": "O 71%, Mn 21%", "motion": "stretches Mn–O"}, {"frequency_cm-1": 473, "symmetry": "B2", "relative_intensity": null, "raman_active": true, "kinetic_energy": "Mg 62%, O 37%", "motion": "stretches Mg–O"}, {"frequency_cm-1": 474, "symmetry": "E (⊥ c)", "relative_intensity": 32, "raman_active": true, "kinetic_energy": "O 74%, Mn 16%", "motion": "stretches Mn–O and Mg–O"}, {"frequency_cm-1": 487, "symmetry": "E (⊥ c)", "relative_intensity": 0, "raman_active": true, "kinetic_energy": "O 72%"}, {"frequency_cm-1": 491, "symmetry": "A2 (∥ c)", "relative_intensity": 0, "raman_active": false, "kinetic_energy": "O 56%, Mn 22%, Mg 22%", "motion": "stretches Mg–O"}, {"frequency_cm-1": 512, "symmetry": "A1", "relative_intensity": null, "raman_active": true, "kinetic_energy": "O 96%"}, {"frequency_cm-1": 513, "symmetry": "B1", "relative_intensity": null, "raman_active": true, "kinetic_energy": "O 85%, Mg 15%", "motion": "stretches Mg–O"}, {"frequency_cm-1": 516, "symmetry": "B2", "relative_intensity": null, "raman_active": true, "kinetic_energy": "O 95%", "motion": "stretches Mn–O"}, {"frequency_cm-1": 545, "symmetry": "E (⊥ c)", "relative_intensity": 0, "raman_active": true, "kinetic_energy": "O 89%", "motion": "stretches Mg–O and Mn–O"}, {"frequency_cm-1": 547, "symmetry": "B2", "relative_intensity": null, "raman_active": true, "kinetic_energy": "Mn 51%, O 40%"}, {"frequency_cm-1": 567, "symmetry": "A1", "relative_intensity": null, "raman_active": true, "kinetic_energy": "O 84%", "motion": "stretches Mg–O"}, {"frequency_cm-1": 572, "symmetry": "B1", "relative_intensity": null, "raman_active": true, "kinetic_energy": "O 76%", "motion": "stretches Mg–O and Mn–O"}, {"frequency_cm-1": 574, "symmetry": "E (⊥ c)", "relative_intensity": 75, "raman_active": true, "kinetic_energy": "O 64%, Mn 20%, Mg 17%", "motion": "stretches Mn–O and Mg–O"}, {"frequency_cm-1": 595, "symmetry": "A2 (∥ c)", "relative_intensity": 8, "raman_active": false, "kinetic_energy": "O 84%", "motion": "stretches Mg–O"}, {"frequency_cm-1": 598, "symmetry": "B1", "relative_intensity": null, "raman_active": true, "kinetic_energy": "O 81%", "motion": "stretches Mg–O and Mn–O"}, {"frequency_cm-1": 603, "symmetry": "B2", "relative_intensity": null, "raman_active": true, "kinetic_energy": "O 86%", "motion": "stretches Mg–O"}, {"frequency_cm-1": 609, "symmetry": "E (⊥ c)", "relative_intensity": 32, "raman_active": true, "kinetic_energy": "O 88%", "motion": "stretches Mg–O"}, {"frequency_cm-1": 633, "symmetry": "A2 (∥ c)", "relative_intensity": 43, "raman_active": false, "kinetic_energy": "O 70%, Mn 22%", "motion": "stretches Mn–O and Mg–O"}, {"frequency_cm-1": 633, "symmetry": "A1", "relative_intensity": null, "raman_active": true, "kinetic_energy": "O 84%", "motion": "stretches Mn–O and Mg–O"}, {"frequency_cm-1": 642, "symmetry": "E (⊥ c)", "relative_intensity": 36, "raman_active": true, "kinetic_energy": "O 79%", "motion": "stretches Mn–O and Mg–O"}, {"frequency_cm-1": 644, "symmetry": "B1", "relative_intensity": null, "raman_active": true, "kinetic_energy": "O 93%", "motion": "stretches Mn–O and Mg–O"}, {"frequency_cm-1": 657, "symmetry": "E (⊥ c)", "relative_intensity": 3, "raman_active": true, "kinetic_energy": "O 85%", "motion": "stretches Mn–O and Mg–O"}, {"frequency_cm-1": 658, "symmetry": "B2", "relative_intensity": null, "raman_active": true, "kinetic_energy": "O 93%", "motion": "stretches Mn–O and Mg–O"}, {"frequency_cm-1": 693, "symmetry": "E (⊥ c)", "relative_intensity": 12, "raman_active": true, "kinetic_energy": "O 86%", "motion": "stretches Mg–O and Mn–O"}, {"frequency_cm-1": 707, "symmetry": "A1", "relative_intensity": null, "raman_active": true, "kinetic_energy": "O 98%", "motion": "stretches Mn–O and Mg–O"}]}, "ground_state": {"method": "r²SCAN+U", "program": "dft", "energy_above_hull_meV_per_atom": 0, "magnetic_order": "ferromagnetic", "kind_of_order_is_decided_in_this_method": false}, "notes_on_the_results": {"notes": ["The second strongest line, at 425 cm⁻¹, is 98% as strong as the strongest, so a small error could make them change places.", "The Born charges, as means over directions and each element's atoms, are 2.11 for Mg, 3.45 for Mn and −1.92 for O. A line's dipole needn't follow from the mean Born charges, since their principal values run from 1.22 to 3.01 for Mg, from 2.37 to 4.74 for Mn and from −2.88 to −1.07 for O.", "The remaining notes are on the crystal's structure and ground state.", "The magnetic order is undecided, since the lowest states are too close to rank with confidence.", "The gap depends on the order: in r²SCAN+U and on the same k-points, another state, with opposed spins and no net moment, has a gap that is 0.23 eV wider."]}, "run_times": {"this_property": ["r²SCAN+U finite-difference Γ-point phonons with their ground state (28 atoms, 64 k-points, spin-polarised): 10 min on 16 vCPUs (Intel Xeon).", "r²SCAN+U single point with Berry-phase polarisation, 22 runs (28 atoms, 100 k-points, spin-polarised): 20 s to 1.7 min each on 16 vCPUs, summing to 21 min.", "HSE06 single point (28 atoms, 3×3×3 k-mesh, spin-polarised): 79 s on 16 vCPUs (Intel Xeon).", "HSE06 DFPT permittivity and Born charges with their ground state (28 atoms, 3×3×3 k-mesh, further k-points of its own for the field's response, spin-polarised): 4.4 min on 32 vCPUs (Intel Xeon).", "Together these used 11 vCPU-hours."]}}